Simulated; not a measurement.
{"formula": "Tl3Ba2UTe6", "space_group": "C2/m", "property": "magnetic ground state among collinear orders", "method": {"name": "r²SCAN+rVV10", "program": "dft", "known_error": "On compounds of Ce, Yb and the actinides in our tests, it told rightly whether a magnet has a net moment or is an antiferromagnet in 29 of 41, and gave moments to 30 of 43 that have no magnetic order. Its competing phases and elements may have used any of our builds. Put on one zero, their energies agreed within 0.13 meV per atom in nine of ten, but about one magnetic run in fifty ended in another state."}, "notes": ["The moments are spins alone, and a site's is that within a sphere whose radius is about 0.4 of its atom's shortest bond.", "A label such as Te1 counts that element's sites, in the structure's order.", "The values with spin–orbit coupling rest on a further run, with no atom moved and the spins started along c. All the others leave it out. A small change in an actinide's spin doesn't show that the coupling matters little.", "A partly filled 5f shell has several states in r²SCAN, and a calculation can end in one that is up to 0.1 eV per atom above the lowest, with another gap and another ranking of the magnetic orders.", "The moments on uranium are the spins alone, without the orbital moment, which opposes the spin and is usually as large or larger. The real moments on uranium, and their order, may be quite different, or they may vanish.", "With moments on an open 5f shell, the gap in r²SCAN+rVV10 was typically one to two thirds of HSE06's in our tests, both without spin–orbit coupling, which may narrow them."], "caution": "Some of these results are doubtful; see the notes after them.", "values": {"magnetic_order": "antiferromagnetic", "kind_of_order_is_decided_in_this_method": true, "net_moment_μB_per_formula_unit": 0.0, "site_moments_μB": {"U": [1.75, -1.75], "Te1": [0.06, -0.06], "Te2": [0.08, -0.08]}, "with_spin_orbit": {"sizes_of_spin_moments_μB": {"U": 1.56}}, "without_it_on_the_same_k_points": {"sizes_of_spin_moments_μB": {"U": 1.75}}, "list_of_orders": [{"order": "the ground state's order (spins opposed in 1/3 of the U–U pairs at 8.28 Å)", "energy_meV_per_magnetic_atom": -11.2}, {"order": "spins opposed in all of the U–U pairs at 8.28 Å", "energy_meV_per_magnetic_atom": -9.2}, {"order": "spins opposed in 2/3 of the U–U pairs at 8.28 Å", "energy_meV_per_magnetic_atom": -7.5}, {"order": "parallel spins", "energy_meV_per_magnetic_atom": 0}]}, "structure": {"cell": {"a": 8.35, "b": 14.288, "c": 8.277, "beta": 109.28}, "sites": [["Tl", "2a", 0, 0, 0], ["Tl", "4g", 0, 0.3297, 0], ["Ba", "4h", 0, 0.165, 0.5], ["U", "2d", 0, 0.5, 0.5], ["Te", "4i", 0.2876, 0, 0.7369], ["Te", "8j", 0.2219, 0.3536, 0.7261]], "relaxed_in": "r²SCAN+rVV10", "starting_structure": "a calculated one from the Alexandria database"}, "ground_state": {"method": "r²SCAN+rVV10", "program": "dft", "energy_above_hull_meV_per_atom": 28}, "notes_on_the_results": {"notes": ["By their coarse meshes of k-points, the list's energies can be several meV off.", "Spins are opposed in 1/3 of the U–U pairs at 8.28 Å and in none at 8.35 Å. The spins form alternating (001) layers, 7.8 Å apart. With its spins parallel, the net moment is 1.00 μB per formula unit, which counts the spin outside the spheres too.", "This is the lowest state found from seven collinear starts. The list's distances and energies, per U, are from rougher runs with fewer k-points, on the structure relaxed from parallel spins. With the full k-points, and relaxed only where that promised a gain, this state lies 11.0 meV per U below parallel spins. Relaxing this order promised next to no gain, so its structure is the one to which the parallel start relaxed. The list leaves out the state without moments, which lies at +761.", "The ground state's band edges weren't searched for again with spin–orbit coupling, so its gap with that may be too wide."]}}